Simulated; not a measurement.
{"formula": "Pt2Bi2Te", "space_group": "P2_1/m", "property": "plasma frequency and Fermi velocity", "method": {"name": "r²SCAN+rVV10", "program": "The DFT code and BoltzTraP2 26.3.1", "known_error": "In our tests on 28 metals, its plasma frequencies missed the measured ones by 13% in the median and were mostly too high, most of all in the magnets Fe and FeSn, at 1.7 and 2.6 times the measured."}, "notes": ["BoltzTraP2 interpolated the bands from 1709 irreducible k-points. The sums over the Fermi surface are at 300 K, without spin–orbit coupling. The plasma frequency is Drude's, unscreened. All electrons are taken to have one mean free path λ, which isn't calculated. Correlations that make electrons heavier are left out."], "structure": {"cell": {"a": 5.326, "b": 4.081, "c": 11.889, "beta": 102.02}, "sites": [["Pt", "2e", 0.1677, 0.25, 0.0373], ["Pt", "2e", 0.8119, 0.25, 0.6204], ["Bi", "2e", 0.2794, 0.25, 0.5443], ["Bi", "2e", 0.4924, 0.25, 0.8815], ["Te", "2e", 1.0243, 0.25, 0.2377]], "relaxed_in": "r²SCAN+rVV10", "starting_structure": "a calculated one from the Alexandria database"}, "values": {"plasma_frequency_eV": 3.49, "rms_fermi_velocity_1e5_m_per_s": 5.11, "resistivity_times_mean_free_path_1e-16_ohm_m2": 22.6, "lowest_plasma_frequency_eV": 2.59, "highest_plasma_frequency_eV": 4.55, "resistivity_times_mean_free_path_along_best_axis_1e-16_ohm_m2": 13.6, "resistivity_times_mean_free_path_along_worst_axis_1e-16_ohm_m2": 37.2}, "ground_state": {"method": "r²SCAN+rVV10", "program": "dft", "energy_above_hull_meV_per_atom": 96, "magnetic_order": "none"}, "notes_on_the_results": {"notes": ["The plasma frequency is 4.55 eV along b, 3.01 at 21° from [101] and 2.59 at 22° from [10−1], with a root mean square of 3.49. On their own k-mesh, these sums have 0.45 states per eV and atom at the Fermi level.", "The resistivity times λ is 13.6 × 10⁻¹⁶ Ω m² along b, 30.8 at 30° from the normal to the bc plane and 37.2 at 8° from [10−1], with a harmonic mean of 22.6."]}, "run_times": {"this_property": ["r²SCAN+rVV10 single point with band energies, 8 runs (10 atoms, 192 k-points): from 21 s (bands at 88 k-points) to 42 s (bands at 320 k-points) on 16 vCPUs (Intel Xeon), summing to 4.5 min.", "BoltzTraP2, band interpolation and Boltzmann transport, 4 runs (10 atoms, 7 bands): from 3 s (88 irreducible k-points) to 12 s (1,709 irreducible k-points) on 4 vCPUs (AMD EPYC), summing to 22 s.", "Together these used 73 vCPU-minutes."]}}